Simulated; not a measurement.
{"formula": "TbOsB4", "space_group": "Pbam", "property": "Mössbauer parameters", "of": {"nucleus": "189Os"}, "method": {"name": "r²SCAN", "program": "our DFT code", "known_error": "These runs use's own PAW data, which differ from the ground state's."}, "notes": ["The parameters are for atoms at rest. Velocities are for the γ ray of 36.2 keV. The coupling is eQVzz, for the ground level's tabulated quadrupole moment Q of +860 mb (Stone, IAEA, INDC(NDS)-0833, 2021).", "The isomer shift is against a source of ¹⁸⁹Ir, from the density at the nucleus by a straight line that is fitted to the measured shifts of 5 sites. So few sites, none of them in an alloy, make the known error itself unsure, and three of them are complex ions, which we calculated in salts of our own choice. We haven't compared this nucleus's calculated couplings with measured ones. Any hyperfine field from the 4f moments of Tb is left out.", "Spin–orbit coupling is left out, which can move the gradients at and beside Os. In our tests it moved some heavy elements' by next to nothing, and Bi's in Bi₂Se₃ by over half.", "The remaining notes are on the crystal's structure and ground state.", "Tb is calculated as trivalent, with its 4f electrons held in the core, so their moment and levels are left out. Its PAW file is pslibrary's, regenerated with an added f projector that was set by agreement with VASP.", "The ground state's values with spin–orbit coupling are our DFT code's without it, plus the changes that VASP finds in r²SCAN, since our DFT code can't add it with our PAW files that hold 4f electrons in the core."], "structure": {"cell": {"a": 5.966, "b": 11.544, "c": 3.572}, "sites": [["Tb", "4g", 0.1277, 0.1502, 0], ["Os", "4g", 0.1404, 0.4068, 0], ["B", "4h", 0.0253, 0.6908, 0.5], ["B", "4h", 0.1121, 0.5464, 0.5], ["B", "4h", 0.1372, 0.9699, 0.5], ["B", "4h", 0.2122, 0.8146, 0.5]], "relaxed_in": "r²SCAN", "starting_structure": "a calculated one from the Materials Project"}, "values": {"sites": {"Os": {"isomer_shift_mm_per_s": 0.14, "quadrupole_coupling_mm_per_s": 5.06, "Vzz_1e21_V_per_m2": 7.1, "asymmetry": 0.47, "Vzz_axis": "along c"}}}, "ground_state": {"method": "r²SCAN", "program": "our DFT code", "energy_above_hull_meV_per_atom": 0, "magnetic_order_without_4f_moments": "none"}, "notes_on_the_results": {"notes": ["By Löwdin's projections in our DFT code, Os's d orbitals hold 6.78 electrons, and dxy + dx²−y² − (dxz + dyz)/2 − dz² is +0.27, with z along the axis of Vzz. These counts move charge from anions to cations, so they compare only between sites with like neighbours, and to about 0.03 electron. A positive imbalance makes Vzz more positive, but uneven p orbitals, which aren't counted, often outweigh it."]}, "run_times": {"this_property": ["Our DFT code, r²SCAN single point with electric field gradients (24 atoms, 728 k-points): 2.1 min on 4 vCPUs (Intel Xeon).", "Our DFT code, r²SCAN single point with electric field gradients on a coarser k-mesh as a check (24 atoms, 360 k-points): 67 s on 4 vCPUs (Intel Xeon).", "Our DFT code, r²SCAN single point (24 atoms, 360 k-points): 16 s on 16 vCPUs (AMD EPYC).", "Together these used 17 vCPU-minutes."]}}